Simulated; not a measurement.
{"formula": "Ag3RuF7", "space_group": "Cm", "property": "band gap under pressure", "method": {"name": "r²SCAN, from cells of slightly less and more volume with the shape and atoms relaxed, at 0 K", "program": "dft", "known_error": "In our tests of r²SCAN on nine mostly stiff crystals without moments, the gap's dE/d ln V was on average 1.0 eV from the measured one and its dE/dP 7 meV per GPa, though a soft crystal's error per GPa can be many times that."}, "notes": ["The remaining notes are on the crystal's structure and ground state.", "r²SCAN puts Cu's and Ag's filled d levels too high, so such a compound's gap is typically 1 to 2 eV too narrow, and can close."], "caution": "Some of these results are doubtful; see the notes after them.", "values": {"gap_slope_with_pressure_meV_per_GPa": -3.4, "gap_slope_with_log_volume_eV": 0.12, "least_direct_gap_slope_with_log_volume_eV": 0.12, "hydrostatic_bulk_modulus_GPa": 35.0}, "structure": {"cell": {"a": 7.731, "b": 7.372, "c": 6.245, "beta": 121.63}, "sites": [["Ag", "2a", 0, 0, 0], ["Ag", "4b", 0.002, 0.2347, 0.4359], ["Ru", "2a", 0.4604, 0, 0.923], ["F", "2a", 0.1583, 0, 0.7362], ["F", "2a", 0.3723, 0, 0.1783], ["F", "2a", 0.6384, 0, 0.7887], ["F", "4b", 0.1398, 0.3135, 0.1646], ["F", "4b", 0.3644, 0.2241, 0.7075]], "relaxed_in": "r²SCAN", "starting_structure": "a calculated one from the Alexandria database"}, "ground_state": {"method": "r²SCAN", "program": "dft", "energy_above_hull_meV_per_atom": 74, "band_gap_eV": 0.96, "magnetic_order": "none"}, "notes_on_the_results": {"notes": ["With 2% less and more volume (steps of 0.02 in ln V), and the shape and atoms relaxed, the pressure changes by +0.84 and −0.56 GPa, which is a bulk modulus of 35.0 GPa. Each 1% of volume changes a by 0.45%, b by 0.35% and c by 0.69%, and the angles too.", "The r²SCAN gap changes by −2 meV when squeezed and by +2 meV when stretched, so dE/d ln V is 0.12 eV and dE/dP is −3.4 meV per GPa.", "The gap stays direct, so the least direct gap has nearly the same slope.", "Its elastic constants give a hydrostatic bulk modulus of 32.9 GPa instead, so the modulus and any slopes are rough.", "A slope of under 1 eV in the volume is within the method's error, so even its sign is unsure."]}, "run_times": {"this_property": ["r²SCAN relaxation in a fixed cell, 9 runs (11 atoms, 294 k-points): from 18 s (3 steps) to 36 s (6 steps) on 16 vCPUs (AMD EPYC), summing to 4.1 min.", "r²SCAN single point with band energies, 3 runs (11 atoms): from 23 s (144 k-points, bands at 46 k-points) to 24 s (147 k-points, bands at 45 k-points) on 4 vCPUs (AMD EPYC), summing to 71 s.", "Together these used 70 vCPU-minutes."]}}